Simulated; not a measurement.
{"formula": "K2MgSnS4", "space_group": "I-4", "property": "spin–orbit splittings at the band edges", "method": {"name": "r²SCAN with spin–orbit coupling", "program": "dft", "known_error": "In our tests on 11 semiconductors with no atom heavier than tellurium, r²SCAN's split-off energies were typically 5% under the measured ones (in Carrier and Wei, arXiv:cond-mat/0403409), while its gaps are usually too narrow, and its spin splittings have had only one test against measurement (Sakano et al., arXiv:1205.3005)."}, "notes": ["The bands, and so the gap, were made self-consistent with spin–orbit coupling, with no atom moved.", "The remaining notes are on the crystal's structure and ground state.", "The gap in r²SCAN+rVV10 is typically 20 to 30% too narrow, by our tests."], "structure": {"cell": {"a": 7.193, "c": 8.438}, "sites": [["K", "2a", 0, 0, 0], ["K", "2c", 0, 0.5, 0.25], ["Mg", "2b", 0, 0, 0.5], ["Sn", "2d", 0, 0.5, 0.75], ["S", "8g", 0.1684, 0.2648, 0.6082]], "relaxed_in": "r²SCAN+rVV10", "starting_structure": "a calculated one, made by putting other elements into a structure from the Materials Project or the Crystallography Open Database and relaxing it with the learned potential PET-OMat"}, "values": {"r²SCAN_gap_without_the_coupling_eV": 3.04, "r²SCAN_gap_with_the_coupling_eV": 3.04, "valence_top_at": "Γ", "conduction_bottom_at": "Γ", "valence_spin_splitting_meV": 0, "valence_spin_splitting_coefficient_α_eV_Å": "under 0.05", "conduction_spin_splitting_meV": 0, "conduction_spin_splitting_coefficient_α_eV_Å": "under 0.05"}, "ground_state": {"method": "r²SCAN+rVV10", "program": "dft", "energy_above_hull_meV_per_atom": 15, "magnetic_order": "none"}, "notes_on_the_results": {"notes": ["Without the coupling, neither edge is a threefold level that lies clear of the other bands, so no split-off energy is given.", "Spins at the valence edge: the band's two branches lie within 1 meV of each other. Near Γ they have no splitting that is linear in k, or one with a coefficient under 0.05 eV Å. The fit gives about 0.026, which is too small to be resolved here.", "Spins at the conduction edge: the band's two branches lie within 1 meV of each other. Near Γ they have no splitting that is linear in k, or one with a coefficient under 0.05 eV Å. The fit gives about 0.005, which is too small to be resolved here."]}, "run_times": {"this_property": ["r²SCAN single point, 2 runs (8 atoms): 10 s (4×4×4 k-mesh) and 19 s (192 k-points) on 4 vCPUs (Intel Xeon).", "r²SCAN single point with band energies, 2 runs (8 atoms, 4×4×4 k-mesh): 13 s (bands at 3 k-points) and 16 s (bands at 42 k-points) on 4 vCPUs (Intel Xeon).", "r²SCAN+SOC single point with band energies (8 atoms, 4×4×4 k-mesh, with a search for the band edges over many further k-points): 8 s on 16 vCPUs (AMD EPYC).", "Together these used 6.0 vCPU-minutes."]}}